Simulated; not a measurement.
{"formula": "Ag2CdSiS4", "space_group": "Pmn2_1", "property": "orbital make-up of the electronic states", "method": {"name": "r²SCAN, with Löwdin's projections of the states", "program": "our DFT code", "known_error": "In our tests on 61 crystals, our DFT code and VASP agreed within 0.05 eV on a centre and 1 point on a share nine times in ten, but another choice of orbitals often changes a share by 10 to 60% of itself, and typically moves a centre by 0.1 eV, or by 0.3 for an early metal's d and 0.7 for a metal's p."}, "notes": ["Our DFT code projects the states on free atoms' orbitals, made orthogonal by Löwdin's method, and our own script averages over energy, so counts and shares are approximate.", "A shell's centre is the mean energy of the middle 80% of its filled states, over all its element's atoms, and its marks are the means around their 10% and 90% points. Its count includes its share of the bonds, so a formally empty shell has one too.", "In our tests against measurement (in arXiv:1505.05245 and arXiv:2007.11150), r²SCAN put the d states of Zn and Cd 1.6 to 3.2 eV too high.", "Energies are from the valence-band top, and states are counted down to −12 eV, or −17 for Cd 4d, Si 3p and S 3p. A shell may have gaps between its marks, so its centre is a mean and needn't be a level. Weight in a distant band can pull a mark far out, and the centre too.", "The shares of the highest filled and the lowest empty state are means over any states that are degenerate with them. Those within 0.3 eV can differ, since a flatter band nearby can outweigh that state.", "The remaining notes are on the crystal's structure and ground state.", "r²SCAN puts Cu's and Ag's filled d levels too high, so such a compound's gap is typically 0.6 to 1.1 eV too narrow, and can close."], "caution": "Some of these results are doubtful; see the notes after them.", "values": {"filled_shells": {"Ag 4d": {"electrons_per_atom": 9.9, "centre_eV": -3.07, "lower_mark_eV": -4.4, "upper_mark_eV": -1.3}, "Cd 4d": {"electrons_per_atom": 10.0, "centre_eV": -8.48, "lower_mark_eV": -8.7, "upper_mark_eV": -8.0}, "Si 3p": {"electrons_per_atom": 2.2, "centre_eV": null, "lower_mark_eV": null, "upper_mark_eV": -2.6}, "S 3p": {"electrons_per_atom": 4.9, "centre_eV": -3.22, "lower_mark_eV": -6.0, "upper_mark_eV": -0.8}}, "shares_within_0.3_eV_of_the_valence_band_top_percent": {"S 3p": 70, "Ag 4d": 26, "the rest": 3}, "shares_within_0.3_eV_of_the_conduction_band_bottom_percent": {"S 3p": 8, "Ag 4d": 1, "Si 3p": 1, "the rest": 90}, "shares_of_the_highest_filled_state_percent": {"S 3p": 74, "Ag 4d": 25, "the rest": 1}, "shares_of_the_lowest_empty_state_percent": {"S 3p": 3, "Ag 4d": 1, "the rest": 96}}, "structure": {"cell": {"a": 7.648, "b": 7.045, "c": 6.606}, "sites": [["Ag", "4b", 0.2397, 0.173, 0], ["Cd", "2a", 0, 0.3633, 0.4814], ["Si", "2a", 0, 0.6766, 0.9834], ["S", "2a", 0, 0.3945, 0.8679], ["S", "2a", 0, 0.6815, 0.3057], ["S", "4b", 0.2263, 0.8279, 0.88]], "relaxed_in": "r²SCAN", "starting_structure": "a calculated one from the Materials Cloud three-dimensional crystals database, as copied in the data set Massive Atomic Diversity"}, "ground_state": {"method": "r²SCAN", "program": "our DFT code", "energy_above_hull_meV_per_atom": 0, "magnetic_order": "none"}, "notes_on_the_results": {"notes": ["Part of Si 3p lies far down, among the s bands, which pull its lower mark down to −13.3 eV, and can pull its centre too, which comes out at −7.49 eV, so neither is given as a value.", "The rest of the states lies in shells that aren't named, such as most elements' outer s, or in no orbital, as between the atoms. At the conduction-band bottom it is so large that the named shells are a poor description. Most metals' empty p shells aren't projected on, so their neighbours' counts and shares take in part of that weight."]}, "run_times": {"this_property": ["Our DFT code, r²SCAN single point with density of states (16 atoms, 4×4×4 k-mesh, 576-point k-mesh for the density of states): 87 s on 16 vCPUs (Intel Xeon)."]}}